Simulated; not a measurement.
{"formula": "EuSe", "space_group": "Fm-3m", "property": "the optical frequencies, with the atoms that move in each", "method": {"name": "lattice dynamics at Γ, starting from the crystal as relaxed in PBE+D3", "program": "our DFT code", "run_in": "PBE+D3", "as_run": ["Our DFT code calculated the vibrations at Γ by perturbation theory in PBE+D3, for the relaxed crystal, in its magnetic order."], "in_general": "The harmonic frequencies at the zone centre of the primitive cell are calculated in the ground state's own method and magnetic order, for a metal or an insulator. They leave out the longitudinal shift, anharmonicity and the rest of the zone, so they can't show that a crystal is stable. Against 15 or more crystals' measurements, r²SCAN's and HSE06's highest frequency was typically 2 or 3% off, more if soft. Our DFT code gives the force constants, or VASP the forces on displaced atoms, from which our own scripts take them. The scripts impose the crystal's symmetry and the acoustic sum rule, and find the modes.", "caveats": ["The ground state's runs didn't search the filling of the open d or f shell, so a state of lower energy, perhaps with a gap, may have been missed."]}, "notes": ["Our DFT code calculated the vibrations at Γ by perturbation theory in PBE+D3, for the relaxed crystal, in its magnetic order."], "values": {"lowest_optical_vibration_at_Γ_in_cm⁻¹": 148, "highest_vibration_at_Γ_without_the_longitudinal_shift_in_cm⁻¹": 148}, "structure": {"cell": {"a": 6.01}, "sites": [["Eu", "4a", 0, 0, 0], ["Se", "4b", 0.5, 0.5, 0.5]], "relaxed_in": "PBE+D3", "starting_structure": "a measured one from the Crystallography Open Database"}, "notes_on_the_results": {"notes": ["Optical vibrations at Γ in cm⁻¹: 148 (×3). Its kinetic energy is 66% Se and 34% Eu.", "Each element's frequency in cm⁻¹, if one of its atoms moved in every primitive cell, all in step, with the other atoms held, as a root mean square over sites and directions: Eu 86 and Se 120. The root mean square of all the frequencies at Γ, with the three acoustic ones as zero, is 104 cm⁻¹."]}, "run_times": {"this_calculation": ["Our DFT code, PBE+D3 DFPT Γ-point phonons with their ground state (2 atoms, 16×16×16 k-mesh, spin-polarised): 26 s on 16 vCPUs (Intel Xeon)."]}}